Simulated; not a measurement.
{"formula": "Ti", "space_group": "P6_3/mmc", "property": "relaxed structure and ground state", "method": {"name": "LAK", "program": "VASP 6.6.1", "in_general": "The crystal is relaxed with density functional theory in VASP, a plane-wave PAW code, using LAK, a meta-GGA functional, with spin. DFT starts from a learned potential's guess (PET-MAD or PET-OMat) where that lies near the starting structure, and from the starting structure too where the guess goes far. A few collinear magnetic orders are tried wherever a moment survives, and the relaxation keeps the starting symmetry unless such an order lowers it. All this is at 0 K, for perfectly ordered crystals, without zero-point energy, spin–orbit coupling, a Hubbard U or long-range dispersion forces. VASP gives the energies, forces and stresses, and our own optimiser moves the atoms and the cell, with the stress corrected for the finite cutoff."}, "structure": {"cell": {"a": 2.975, "c": 4.71}, "sites": [["Ti", "2c", "1/3", "2/3", 0.25]], "relaxed_in": "LAK", "starting_structure": "a measured one from the Crystallography Open Database", "before_relaxation": {"space_group": "P6_3/mmc", "cell": {"a": 2.95, "c": 4.686}, "sites": [["Ti", "2c", "1/3", "2/3", 0.25]]}}, "values": {"volume_Å3_per_atom": 18.05, "density_g_per_cm3": 4.4, "formation_energy_eV_per_atom": 0.016, "band_gap_eV": 0.0, "magnetic_order": "none"}, "measured": ["Measured at an unlisted temperature: a = 2.950 Å and c = 4.686 Å (Acta Geologica Sinica 87, 1275, 2013; COD 9017383). The relaxed volume is 2.2% larger."], "notes_on_the_results": {"notes": ["Relaxed Ti: space group P6_3/mmc, 2 atoms in the primitive cell, 18.05 Å³ per atom, 4.40 g/cm³", "Neighbours: Ti has 12 Ti (6 at 2.91 and 6 at 2.98 Å) [anticuboctahedron].", "Formation energy: 0.016 eV per atom, from ω-Ti (space group P6/mmm, ferrimagnetic in LAK, unlike the real metal; LAK puts this form 16 meV per atom lower than hcp Ti).", "Magnetism: no moments. No lower state came from starting with parallel spins.", "Band gap (LAK): none, so it is a metal. The density of states at the Fermi level, averaged over about 0.1 eV, is 0.77 per eV per atom."]}, "run_times": {"this_calculation": ["VASP, LAK single point, 3 runs (2 atoms, light settings): from 19 s (1,352 k-points) to 50 s (1,352 k-points, spin-polarised) on 4 vCPUs (Intel Xeon), summing to 99 s.", "The learned potential PET-OMat, finite-difference Hessian to precondition DFT's relaxation, 2 runs (2 atoms): 10 s each on 4 vCPUs (Intel Xeon).", "VASP, LAK relaxation (2 atoms, 1,764 k-points, 3 steps): 81 s on 4 vCPUs (Intel Xeon).", "VASP, LAK relaxation (2 atoms, 3,888 k-points, 3 steps): 4.4 min on 16 vCPUs (AMD EPYC).", "VASP, LAK single point with band energies (2 atoms, 1,521 k-points, bands at 232 k-points): 76 s on 4 vCPUs (Intel Xeon).", "Together these used 89 vCPU-minutes."]}}